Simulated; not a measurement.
{"capacitor": "A film of tetragonal (P4₂/nmc) ZrO₂ (100), 8 cation planes thick, at the polar bulk's lattice, between O-ended RuO₂(100) electrodes", "model": "It's a periodic stack at 0 K, which starts as one domain with abrupt, coherent interfaces, though the search may move their outermost anions. One slab of the electrode joins the film's top to the next image's bottom, which shorts the capacitor. The cell's area is 80.0 Å², each plane has 6 of the film's cations, and the electrodes are strained onto it. Below, the bulk is a crystal that is held at the film's lattice in the plane, and relaxed across it. Unless a change is named, the film starts stoichiometric, with each face ending in half of a plane of O, one for each outermost cation. The face's indices are those of the fluorite's cube, and the fourfold axis lies in the plane, along the polar bulk's long axis. Polarisation is counted from the cubic fluorite's, with every O kept between its two planes of cations.", "method": "Plane-wave PAW DFT in VASP 6.6.1 at 520 eV, with 2 irreducible k-points, Gaussian smearing of 0.15 eV and no spin. For each face the learned potential PET-MAD proposed structures, from a basin-hopping search of the registry and the outermost atoms' places, at one orientation of the electrode. Where it found several low ones, they were ranked by three DFT steps each, in a film of 6 cation planes whose middle was held as in the bulk. The whole stack's atoms and its third cell vector were then relaxed in r²SCAN+rVV10, with PET-MAD proposing the steps. Every other method is a single point on that structure. A barrier is the distance from the Fermi level to the film's band edge, extrapolated to its outermost cations along the straight line of the electrostatic potential at its middle's atoms, whose slope is the field. In a polar (001) fluorite that line is fitted with a tail from each face, which falls to 31% a plane, so its field is the one that the middle would have without the faces' distortions. r²SCAN+rVV10's edges are those of a crystal that repeats the film's middle, on a Γ-centred mesh and without spin–orbit coupling. Each other method's edges are those, moved by its difference from r²SCAN+rVV10 in the bulk. r²SCAN+rVV10, PBEsol, LDA and RPBE, whose gaps are too small, are each self-consistent in the whole stack, as is TASK, whose gap is wider. The values with HSE06's edges keep r²SCAN+rVV10's potential and Fermi level in the stack. The polarisation is the Berry phase of the crystal that repeats the middle, and the displacement field adds the electrons' response to the film's field, by PBEsol's optical permittivity. A layer's offset is null where it lacks a fifth or more of the bulk's anions. A contact is a pair within 1.2 times the sum of its covalent radii, and isn't a bond where anions lie between two metals.", "known_errors": "These ideal interfaces miss our marks against measured ones, which are rough, oxidised and full of defects. Our 52 barriers with HSE06's edges are a mean of 0.6 eV (28%) off, counting three that we couldn't calculate as wholly wrong, and their changes between electrodes 0.47 eV (94%), with 71% of signs right. In GaN the Fermi level always came out too near the valence band, by up to 1.2 eV. In our own tests, HSE06 in the whole stack differed from its edges alone by a mean of 0.15 eV, and by up to 0.7 (25%). An electrode twice as thick moved two stacks' barriers by up to 0.07 eV (3%), and Quantum ESPRESSO matched VASP's PBEsol barriers to a mean of 0.01 eV (under 1%). These energies have no measured values to be checked against. Faces of nearly the same energy can have very different barriers, and the search can miss a lower one. Between HfO₂, Hf₀.₅Zr₀.₅O₂ and ZrO₂ on one electrode, beyond the usual shift between those films, 30% of the barriers differed by over 0.25 eV (14% of their mean), and the worst by 2.5 eV, which can reverse the change on switching. So such a difference may come from the face that was found, and not from the film or electrode.", "numerical_checks": "The relaxation took 8 DFT points, and left a largest force of 0.028 eV/Å. A single point with spin ended with moments of up to 1.43 µB, on Ru, and an energy 1.439 eV a cell lower. A finer k-mesh moves PBEsol's barriers by up to 0.008 eV (0.2% of its gap), and the voltage across the film from 0.022 to 0.021 V (by 5%). Spin moves r²SCAN+rVV10's barriers by up to 0.105 eV (2.3% of its gap), and the voltage across the film from 0.007 to 0.011 V.", "doubts": ["In the capacitor that it's compared with, spin moves r²SCAN+rVV10's barriers by up to 0.109 eV (2.5% of its gap), and the voltage across the film from 0.061 to 0.059 V (by 4%).", "Some of these results are doubtful; see the notes after them."], "the_film's_bulk": {"lattice": "held at the film's in the plane", "atoms_in_its_cell": 12, "that_cell's_r²SCAN+rVV10_edges_A": [5.269, 5.059, 5.077], "angles_deg": [90.0, 90.0, 90.0], "gaps_eV": {"r²SCAN+rVV10": 4.65, "PBEsol": 4.06, "LDA": 4.02, "RPBE": 4.16, "TASK": 5.35, "HSE06": 5.77}, "the_polar_phase's_r²SCAN+rVV10_polarisation_across_the_film_uC_per_cm2": 54.3, "its_PBEsol_optical_permittivity": 5.43}, "the_electrodes": {"crystal": "rutile RuO₂", "face": "O-ended RuO₂(100)", "r²SCAN+rVV10_bulk_a_b_c_A": [4.474, 4.474, 3.113], "principal_strains_to_fit_the_film_percent": [-0.8, -3.5], "atomic_planes": 15, "atoms_in_its_first_plane": {"O": 6}}, "against_the_polar_film": {"about": "Both capacitors have the same atoms and the polar bulk's lattice in the plane, and each has its own lowest interfaces.", "this_film": "It stays tetragonal.", "the_polar_film": "Its middle turned into the tetragonal phase.", "energy_over_the_polar_capacitor_meV_per_formula_unit": {"r²SCAN+rVV10": -9.0, "PBEsol": -10.0, "LDA": -11.0, "RPBE": -8.0, "the_methods_agree_in_sign": "yes", "PBEsol_on_a_finer_k-mesh": -9.0, "r²SCAN+rVV10_with_spin": -7.0}, "the_same_for_the_bulk_crystals_in_that_plane_meV_per_formula_unit": {"r²SCAN+rVV10": 33.0, "PBEsol": 36.0, "LDA": 33.0, "RPBE": 43.0}}, "the_film": {"outcome": "It stays tetragonal.", "between_the_outermost_cation_planes_A": 17.69, "barriers_at_the_bottom_and_top_eV": {"HSE06's edges on r²SCAN+rVV10's line-up": {"for_electrons": [3.11, 3.12], "for_holes": [2.61, 2.6]}, "r²SCAN+rVV10": {"for_electrons": [2.69, 2.7], "for_holes": [1.91, 1.91]}, "PBEsol": {"for_electrons": [2.24, 2.26], "for_holes": [1.77, 1.75]}, "LDA": {"for_electrons": [2.19, 2.22], "for_holes": [1.78, 1.76]}, "RPBE": {"for_electrons": [2.34, 2.35], "for_holes": [1.77, 1.75]}, "TASK": {"for_electrons": [3.14, 3.14], "for_holes": [2.16, 2.16]}, "PBEsol_on_a_finer_k-mesh": {"for_electrons": [2.25, 2.27], "for_holes": [1.76, 1.74]}, "r²SCAN+rVV10_with_spin": {"for_electrons": [2.58, 2.59], "for_holes": [2.02, 2.01]}}, "upward_field_in_the_film_MV_per_cm": {"r²SCAN+rVV10": 0.0, "PBEsol": 0.1, "LDA": 0.1, "RPBE": 0.1, "TASK": 0.0}, "r²SCAN+rVV10_in_the_middle": {"upward_polarisation_of_its_structure_at_no_field_uC_per_cm2": -0.3, "upward_displacement_field_uC_per_cm2": -0.3, "strain_across_the_film_percent": 0.0}, "r²SCAN+rVV10_cation_planes_from_the_bottom": {"height_A": [0.0, 2.47, 5.04, 7.57, 10.11, 12.65, 15.22, 17.69], "cations'_offset_above_their_layer's_anions_A": [null, -0.03, 0.0, 0.0, 0.0, 0.0, 0.02, null], "that_offset_in_the_bulk_A": [0.0, 0.0, 0.0, 0.0, 0.0, 0.0, 0.0, 0.0], "states_at_the_Fermi_level_per_eV_and_cation": [0.035, 0.0018, 0.00016, 1.7e-05, 2.1e-05, 0.00023, 0.0026, 0.042], "cations'_mean_Bader_charge_e": [2.66, 2.68, 2.68, 2.68, 2.68, 2.68, 2.68, 2.65]}, "r²SCAN+rVV10_interfaces": {"bottom": {"outermost_cations_to_the_electrode's_first_plane_A": 1.67, "that_plane's_buckling_A": 0.37, "outermost_non-metals'_heights_beyond_those_cations_A": {"O": [0.98, 1.02, 1.05, 1.09, 1.09, 1.11]}, "contacts_from_the_film_to_the_electrode": [{"pair": "O–Ru", "per_nm2": 7.5, "shortest_and_mean_A": [1.94, 1.98]}, {"pair": "Zr–O", "per_nm2": 8.8, "shortest_and_mean_A": [2.07, 2.19]}, {"pair": "Zr–Ru", "per_nm2": 15.0, "shortest_and_mean_A": [2.87, 3.34]}], "Bader_charge_of_the_electrode's_nearer_half_e_per_nm2": -1.31, "outermost_non-metals'_mean_Bader_charges_e": {"O": -1.13}, "search": "PET-MAD relaxed 192 structures, and DFT tried 4. In J/m² over the chosen one they had 0.00, 0.00, 0.02, 0.21 in r²SCAN+rVV10, roughly, and 0.00, 0.00, 0.01, 0.16 on PET-MAD."}, "top": {"outermost_cations_to_the_electrode's_first_plane_A": 1.63, "that_plane's_buckling_A": 0.28, "outermost_non-metals'_heights_beyond_those_cations_A": {"O": [1.01, 1.02, 1.07, 1.14, 1.17, 1.19]}, "contacts_from_the_film_to_the_electrode": [{"pair": "O–Ru", "per_nm2": 7.5, "shortest_and_mean_A": [1.89, 1.97]}, {"pair": "Zr–O", "per_nm2": 10.0, "shortest_and_mean_A": [2.07, 2.26]}, {"pair": "Zr–Ru", "per_nm2": 17.5, "shortest_and_mean_A": [2.74, 3.44]}], "the_film_is_reconstructed_here": "Its atoms under the outermost cations lie up to 0.6 Å from the bulk's sites.", "Bader_charge_of_the_electrode's_nearer_half_e_per_nm2": -1.33, "outermost_non-metals'_mean_Bader_charges_e": {"O": -1.13}, "search": "PET-MAD relaxed 192 structures, and DFT tried 4. In J/m² over the chosen one they had 0.00, 0.00, 0.05, 0.00 in r²SCAN+rVV10, roughly, and -0.01, -0.01, -0.01, 0.00 on PET-MAD."}}, "r²SCAN+rVV10_structure": {"formula": "O156Zr48Ru30", "cell_A": [[5.269, 0.0, 0.0], [0.0, 15.177, 0.0], [-2.062, 4.028, 32.138]], "only_these_atoms_are_printed": "those from 0.7 Å inside the outermost cations' planes to 3.7 Å outside", "atoms_x_y_z_A": "O 2.61 5.08 -3.63; O 0.81 7.40 -3.50; O 4.06 2.54 -3.50; O 0.57 15.13 -3.41; O 4.26 9.97 -3.40; O 2.39 12.52 -3.38; Ru 0.96 5.56 -2.76; Ru 2.43 3.40 -2.67; Ru 4.22 0.79 -2.62; Ru 4.51 8.15 -2.61; Ru 2.63 10.71 -2.59; Ru 0.78 13.35 -2.58; O 4.65 6.31 -1.83; O 2.53 1.65 -1.76; O 0.76 3.87 -1.73; O 2.93 8.90 -1.65; O 4.47 14.21 -1.62; O 1.14 11.58 -1.46; O 0.38 8.72 -1.11; O 3.50 4.08 -1.09; O 3.74 11.43 -1.09; O 1.75 6.09 -1.05; O 1.73 14.17 -1.02; O 4.92 1.57 -0.98; Zr 5.23 5.13 -0.11; Zr 2.31 7.72 -0.06; Zr 5.15 10.36 -0.06; Zr 0.19 15.09 0.06; Zr 2.60 12.67 0.08; Zr 3.03 2.53 0.09; Zr 5.08 7.81 17.54; Zr 5.12 12.57 17.63; Zr 2.43 10.32 17.68; Zr 0.58 2.72 17.72; Zr 2.97 15.10 17.74; Zr 3.00 5.13 17.85; O 3.31 8.85 18.70; O 4.67 14.23 18.71; O 1.29 11.61 18.76; O 1.33 4.13 18.84; O 4.68 6.36 18.86; O 2.80 1.58 18.88; O 3.89 11.48 19.13; O 0.51 8.90 19.23; O 0.25 1.50 19.37; O 2.12 14.14 19.38; O 2.10 6.41 19.41; O 3.81 3.96 19.41; Ru 4.16 9.74 20.23; Ru 2.36 12.35 20.26; Ru 0.50 14.88 20.26; Ru 3.91 2.18 20.28; Ru 0.54 7.16 20.30; Ru 2.27 4.73 20.46; O 2.55 10.54 21.04; O 0.74 13.10 21.08; O 4.15 0.42 21.11; O 4.26 8.00 21.15; O 2.36 2.93 21.21; O 0.65 5.45 21.24"}}, "notes_on_the_results": {"doubts": ["In this stack, spin moves r²SCAN+rVV10's barriers by up to 0.105 eV (2.3% of its gap), and the voltage across the film from 0.007 to 0.011 V.", "In the capacitor that it's compared with, the film didn't keep its starting state throughout."]}, "run_times": ["r²SCAN+rVV10 relaxation of the film's bulk crystal in VASP, 2 runs (12 atoms): 286 to 608 s each on 32 vCPUs (AMD EPYC).", "r²SCAN+rVV10, PBEsol, LDA, RPBE, TASK band edges of the film's bulk crystal in VASP, 2 runs (12 atoms): 91 to 92 s each on 32 vCPUs (AMD EPYC).", "HSE06 band edges of the film's bulk crystal in VASP, 2 runs (12 atoms): 2,387 to 3,294 s each on 32 vCPUs (AMD EPYC).", "r²SCAN+rVV10 Berry phases and PBEsol optical permittivity of the film's bulk crystal in VASP (12 atoms): 736 s on 32 vCPUs (AMD EPYC).", "r²SCAN+rVV10 relaxation of an electrode's bulk crystal in VASP (6 atoms): 665 s on 16 vCPUs (AMD EPYC).", "search for an interface's structure with the learned potential PET-MAD, 4 runs (162 atoms): 753 to 1,275 s each on 32 vCPUs (AMD EPYC, Intel Xeon).", "first relaxation of a capacitor with the learned potential PET-MAD, 16 runs (198 to 234 atoms): 15 to 39 s each on 8 vCPUs (AMD EPYC, Intel Xeon).", "r²SCAN+rVV10 relaxation of a capacitor in VASP, with steps from PET-MAD, 19 runs (198 to 234 atoms): 1,882 to 9,900 s each on 32 vCPUs (AMD EPYC, Intel Xeon).", "r²SCAN+rVV10 single point of a capacitor in VASP, with Bader charges by critic2, 2 runs (234 atoms): 1,808 to 2,902 s each on 32 vCPUs (AMD EPYC, Intel Xeon).", "PBEsol, LDA, RPBE single points of a capacitor in VASP, 2 runs (234 atoms): 3,019 to 3,650 s each on 32 vCPUs (AMD EPYC).", "PBEsol single point of a capacitor in VASP, 2 runs (234 atoms): 2,184 to 2,661 s each on 32 vCPUs (AMD EPYC).", "r²SCAN+rVV10 single point of a capacitor with spin in VASP, 2 runs (234 atoms): 2,728 to 4,303 s each on 32 vCPUs (Intel Xeon).", "TASK single point of a capacitor in VASP, 2 runs (234 atoms): 2,090 to 2,593 s each on 32 vCPUs (AMD EPYC, Intel Xeon).", "r²SCAN+rVV10 band edges and Berry phase of a crystal that repeats the film's middle in VASP, 2 runs (12 atoms): 145 to 183 s each on 32 vCPUs (AMD EPYC, Intel Xeon)."]}